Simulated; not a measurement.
{"formula": "ZrRu", "space_group": "Pm-3m", "property": "orbital make-up of the electronic states", "method": {"name": "r²SCAN, with Löwdin's projections of the states", "program": "our DFT code", "known_error": "In our tests on 61 crystals, our DFT code and VASP agreed within 0.05 eV on a centre and 1 point on a share nine times in ten, but another choice of orbitals often changes a share by 10 to 60% of itself, and typically moves a centre by 0.1 eV, or by 0.3 for an early metal's d and 0.7 for a metal's p."}, "notes": ["Our DFT code projects the states on free atoms' orbitals, made orthogonal by Löwdin's method, and our own script averages over energy, so counts and shares are approximate.", "A shell's centre is the mean energy of the middle 80% of its filled states, over all its element's atoms, and its marks are the means around their 10% and 90% points. Its count includes its share of the bonds, so a formally empty shell has one too.", "Energies are from the Fermi level, and states are counted down to −12 eV, or −17 for Zr 4d. A shell may have gaps between its marks, so its centre is a mean and needn't be a level. Weight in a distant band can pull a mark far out, and the centre too.", "Densities of states are of both spins, and are converged to about 5%, except beside narrow peaks and in dips. Those at the Fermi level are averaged over about 0.1 eV, so beside a steep edge they take in its tail.", "The rest of the states lies in shells that aren't named, such as most elements' outer s, or in no orbital, as between the atoms. Most metals' empty p shells aren't projected on, so their neighbours' counts and shares take in part of that weight."], "structure": {"cell": {"a": 3.259}, "sites": [["Zr", "1a", 0, 0, 0], ["Ru", "1b", 0.5, 0.5, 0.5]], "relaxed_in": "r²SCAN", "starting_structure": "a measured one from the Crystallography Open Database"}, "values": {"filled_shells": {"Zr 4d": {"electrons_per_atom": 2.9, "centre_eV": -2.97, "lower_mark_eV": -4.5, "upper_mark_eV": -1.1}, "Ru 4d": {"electrons_per_atom": 7.4, "centre_eV": -2.81, "lower_mark_eV": -4.2, "upper_mark_eV": -1.5}}, "states_at_the_fermi_level_per_eV_per_atom": 0.23, "mean_states_per_eV_per_atom_in_ranges_from_the_fermi_level": {"−1.5 to 0 eV": 0.47, "−0.3 to 0 eV": 0.24, "0 to 0.3 eV": 0.27, "0 to 1.5 eV": 0.99}, "shares_at_the_fermi_level_percent": {"Zr 4d": 49, "Ru 4d": 32, "the rest": 19}, "states_at_the_fermi_level_per_eV_per_atom_of_its_element": {"Zr 4d": 0.23, "Ru 4d": 0.15}}, "ground_state": {"method": "r²SCAN", "program": "our DFT code", "energy_above_hull_meV_per_atom": 0, "magnetic_order": "none"}, "notes_on_the_results": {"notes": ["Within 1.5 eV of the Fermi level the density of states, per eV and atom and averaged over about 0.1 eV, is highest (1.54) at +1.45 eV. Within 1.5 eV of the Fermi level it is lowest (0.22) at +0.05 eV."]}, "run_times": {"this_property": ["Our DFT code, r²SCAN single point with density of states (2 atoms, 11×11×11 k-mesh, 20×20×20 k-mesh for the density of states): 3 s on 4 vCPUs (AMD EPYC)."]}}